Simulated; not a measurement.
{"formula": "PdSe2", "space_group": "Pbca", "property": "phonon-limited electrical resistivity", "method": {"name": "An attempt at harmonic phonons and their coupling to the electrons by linear response in r²SCAN, without spin–orbit coupling", "program": "dft", "known_error": "In our tests it gave 0.35 to 1.6 times the measured resistivities of 37 compounds, and typically 0.85 times."}, "notes": ["The run wasn't on the structure given, but on the one to which it relaxes again in r²SCAN without dispersion forces.", "The remaining notes are on the crystal's structure and ground state.", "A real form can lie above another if it is made at high pressure or temperature. DFT can also misrank two forms, as r²SCAN puts rutile above anatase, and hcp Co above bcc."], "caution": "The crystal's structure or ground state is in some doubt; see the notes after the results.", "values": {"resistivity_300K_microohm_cm": null}, "structure": {"cell": {"a": 5.772, "b": 5.898, "c": 7.707}, "sites": [["Pd", "4a", 0, 0, 0], ["Se", "8c", 0.1116, 0.1186, 0.4063]], "relaxed_in": "r²SCAN+rVV10", "starting_structure": "a measured one from the Crystallography Open Database"}, "ground_state": {"method": "r²SCAN+rVV10", "program": "dft", "energy_above_hull_meV_per_atom": 9, "magnetic_order": "none"}, "notes_on_the_results": {"notes": ["No value is given. On its mesh of k-points, and without spin–orbit coupling, r²SCAN gives it a gap of about 0.4 eV, so the linear response wasn't started. The crystal may be a semiconductor, or a semimetal whose small pockets that mesh misses.", "The remaining notes are on the crystal's structure and ground state.", "The crystal lies 9 meV per atom above another structure of this formula, one built by analogy with a form of PtSe₂, in space group P-3m1.", "The ground state's bands, in r²SCAN+rVV10, touch or overlap only slightly, and that functional can close a real gap."]}, "run_times": {"this_property": ["r²SCAN single point, 2 runs (12 atoms): 12 s (36 k-points) and 42 s (192 k-points) on 4 vCPUs (Intel Xeon).", "r²SCAN relaxation, 2 runs (12 atoms): 22 s (150 k-points, 2 steps) and 28 s (72 k-points, 8 steps) on 16 vCPUs.", "Together these used 17 vCPU-minutes."]}}